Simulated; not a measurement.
{"step": "RuCl4* + Si(CH3)3* → RuCl3* + SiCl(CH3)3*", "face": "Ru(0001)", "about": "Part of a network of reactions for the thermal atomic layer deposition of Ru on itself. The slab was cut from the crystal at rev-vdW-DF2's lattice (a = 2.711, c = 4.276 Å), and is 6.4 Å thick, with its lowest 50% of atoms held. In rev-vdW-DF2's tests of this slab with Cl, CO and an adatom, a finer k-mesh than the energies' moved an energy of adsorption by up to 0.01 eV (0.5%), a wider cell (where the site was the same) by 0.01 eV (0.6%), and more held layers by 0.07 eV (3.3%), where the percentages are of those energies' mean size.", "method": "Plane-wave PAW DFT in our DFT code. rev-vdW-DF2 made the structures and vibrations, from starts that learned potentials proposed, and r²SCAN+rVV10, optB88-vdW and RPBE are single points on those structures. optB88-vdW is close kin to rev-vdW-DF2, so their agreement shows little, and RPBE has no dispersion, so it binds large fragments too weakly. A star marks what is adsorbed. Each fragment is alone in its cell on a clean face, where a film that grows is crowded and rough. Energies are electronic, with no zero-point energy unless they say so. The slab is Ru64, with its lowest 32 atoms held, in a cell of 1.02 nm² by 25 Å, with a dipole correction. Its k-mesh is 2×2 shifted for structures and 3×3 shifted for energies, which are extrapolated from a Gaussian smearing of 0.2 eV. Each energy had a search for lower electronic states. rev-vdW-DF2's also tested for a magnet, and the other methods have spin only where it found one. Wavenumbers are with the slab held still, so by the reduced mass the stretch of a bond to one of its atoms is too low, by up to about half where that atom is much the lighter. Reactants and products are each at their lowest found, and apart, from runs that aren't among those timed here. For a metal complex that any cycle doses, a whole silane, H2, O2, O3 and N2O, that is only among the forms in which it lands from the gas. Atoms count as bonded within 1.22 times the sum of their covalent radii plus 0.1 Å, and hollows of different stacking aren't told apart.", "search": "The learned potential PET-MAD began 36 scans and 80 guesses with the bonds half made, and refined the lowest. Another learned potential climbed from 32 copies of the lowest tops. DFT tried 1 of the lowest paths, and a lower one may exist. Moves between sites and conformers are taken to be faster than the step. One calculator jumped between all these structures, which is the likely cause of any warning on its trajectory's energy.", "known_errors": ["Against 15 barriers of small molecules on Ru, Rh, Ir and NiAl, derived from measurements (three are those of functionals that match molecular beams, one of them RPBE), the mean absolute error was 0.41 eV (46% of the mean size) in rev-vdW-DF2, 0.50 (55%) in r²SCAN+rVV10, 0.35 (39%) in optB88-vdW and 0.16 (18%) in RPBE. On average rev-vdW-DF2 put the 7 from the gas 0.56 eV (77%) too low, the 5 splittings on the surface 0.29 eV (31%) too low and the 3 recombinations 0.28 eV (22%) too high. In rev-vdW-DF2, 29 differences between them of over 0.2 eV (0.87 on average) were 58% off, and 86% had the right sign. So rev-vdW-DF2 missed our pass mark (0.2 eV and 25%, with differences under 50% off and 85% right in sign). RPBE met it. Trends between faces are barely tested. No measured case had a halogen, a precursor or a large ligand, or was on Mo or a silicide.", "In all 26 whole reactions that were checked against tabulated enthalpies (of metal halides, carbonyls and RuO₄), all four methods put the way from the gaseous precursor to the film too far uphill, by a mean 1.6 to 1.9 eV a molecule (47% to 57% of the mean size). Their spread doesn't show this error, and how it's shared among the steps is unknown.", "A random 162 steps were searched again on PET-MAD alone, about three times as hard and from another seed. In rev-vdW-DF2 its top was over 0.1 eV lower (about 14% of a typical barrier) in 24, and that much higher in 11. Only 10 of the lower ones were converged saddles that lead to the products, and those were at most 0.5 eV lower.", "As a test of the program alone, VASP made r²SCAN+rVV10 single points on the same structures for 1099 steps of smaller fragments without spin. Its barriers differed from our DFT code's by a mean 0.004 eV (0.6% of their mean size), and by at most 0.03."], "outcome": "On the lowest proposed path DFT couldn't converge this step's saddle, so the barrier is only an estimate, which may be too high or too low. The top is no stationary point: DFT relaxed it with its reacting coordinates held where PET-MAD's path was highest, and with springs on any other bond within the adsorbate that was about to part. Its distances from the slab were held too, as a first relaxation slid away from that point or was otherwise unsound. ", "reaction_energy_eV": {"rev-vdW-DF2": 1.16, "r²SCAN+rVV10": 1.5, "optB88-vdW": 0.94, "RPBE": 0.41, "range": "1.09 eV, 109% of their mean size (0.56 eV without RPBE)", "signs": "agree"}, "in_rev-vdW-DF2": {"apart": {"RuCl4*": "Ru to 3 Ru; Cl to 1 Ru (×2); Cl to 2 Ru (×2)", "Si(CH3)3*": "C to 1 Ru (×2); Si to 3 Ru", "RuCl3*": "Ru to 3 Ru; Cl to 1 Ru (×2); Cl to 2 Ru", "SiCl(CH3)3*": "Cl to 1 Ru"}, "at_the_top": {"bonds_to_the_slab_Å": {"Ru1–Ru(s)": [2.25, 2.43, 2.75], "Cl2–Ru(s)": [2.46], "Cl3–Ru(s)": [2.49, 2.52], "Cl4–Ru(s)": [2.46], "Cl5–Ru(s)": [2.44, 2.49, 2.52]}, "own_bonds_Å": {"Ru1–Cl2": 2.39, "Ru1–Cl3": 2.69, "Ru1–Cl4": 2.69, "C6–Si10": 1.83, "Si10–C11": 1.86, "Si10–C15": 1.82}, "bader_charge_e": -1.09, "bader_charges_e": {"Ru1": 0.38, "Cl2": -0.5, "Cl3": -0.5, "Cl4": -0.54, "Cl5": -0.48, "C6": -0.87, "Si10": 2.56, "C11": -0.77, "C15": -0.87}, "work_function_eV": {"clean": 5.3, "with_it": 3.55}, "d_band_centre_of_the_bonded_atoms_when_clean_eV": -1.46, "largest_move_of_a_slab_atom_Å": 0.16, "wavenumbers_cm-1": "83i 17i 38 48 51 65 66 75 77 79 82 89 105 122 128 136 159 170 181 188 195 205 207 218 224 230 247 573 624 651 687 739 750 753 846 869 1188 1206 1235 1311 1332 1340 1355 1390 1392 2472 2560 2938 2973 2977 3003 3037 3043 3047"}}, "notes": ["SiCl(CH3)3* is taken as it lands from the gas, with no full bond from its Si to the slab. A form with one may be much lower, and may be the one in which it lands on another face."], "run_times": ["a search for a fragment's poses with the learned potential PET-MAD (69 atoms): 851 s on 16 vCPUs (AMD EPYC).", "a search for a step's saddles with the learned potential PET-MAD (82 atoms): 2,664 s on 16 vCPUs (Intel Xeon).", "rev-vdW-DF2 search for a saddle and its ends in our DFT code, with the learned potential PET-MAD choosing the steps (82 atoms): 2,999 s on 16 vCPUs (AMD EPYC).", "rev-vdW-DF2 relaxation of a slab in our DFT code (64 atoms): 29 s on 16 vCPUs (AMD EPYC).", "rev-vdW-DF2 single point on a slab in our DFT code, with a search for lower electronic states, 3 runs (64 to 82 atoms): 18 to 1,045 s each on 16 vCPUs (AMD EPYC, Intel Xeon).", "r²SCAN+rVV10 single point on a slab in our DFT code, with a search for lower electronic states, 2 runs (64 to 82 atoms): 115 to 199 s each on 16 vCPUs (AMD EPYC).", "optB88-vdW single point on a slab in our DFT code, with a search for lower electronic states, 2 runs (64 to 82 atoms): 35 to 57 s each on 16 vCPUs (AMD EPYC).", "RPBE single point on a slab in our DFT code, with a search for lower electronic states, 2 runs (64 to 82 atoms): 31 to 57 s each on 16 vCPUs (AMD EPYC).", "searches for saddles and their ends with a learned potential, and not DFT (82 atoms): 36 s on one shared H100.", "rev-vdW-DF2 relaxation of a held top in our DFT code, with the learned potential PET-MAD choosing the steps (82 atoms): 175 s on 16 vCPUs (AMD EPYC).", "rev-vdW-DF2 force constants of an adsorbate by finite differences in our DFT code, 3 runs (82 atoms): 480 to 530 s each on 16 vCPUs (AMD EPYC)."]}